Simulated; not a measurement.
{"formula": "Cs3Rb2KAs2", "space_group": "P3m1", "property": "relaxed structure and formation energy", "method": {"name": "r²SCAN+rVV10", "program": "dft"}, "notes": ["A learned potential took the relaxation's first steps, and DFT finished it. No distortion of lower symmetry was looked for, except any that an order of spins or orbitals brings, so the crystal may be unstable against one.", "The hull is built from a list of measured and predicted phases of these elements, in the same method. Most of those were relaxed by a learned potential and then loosely by DFT, which in a few left the potential's cell as it was.", "A label such as Cs1 counts that element's sites, in the structure's order.", "The formation energy is relative to bcc Cs, bcc Rb, bcc K and grey As.", "Our list of phases has no other structure of this formula, so none was compared."], "caution": "Some of these results are doubtful; see the notes after them.", "structure": {"cell": {"a": 6.042, "c": 11.003}, "sites": [["Cs", "1a", 0, 0, 0], ["Cs", "1a", 0, 0, 0.3354], ["Cs", "1b", "1/3", "2/3", 0.5059], ["Rb", "1c", "2/3", "1/3", 0.1562], ["Rb", "1c", "2/3", "1/3", 0.6765], ["K", "1b", "1/3", "2/3", 0.8433], ["As", "1a", 0, 0, 0.6739], ["As", "1b", "1/3", "2/3", 0.1603]], "relaxed_in": "r²SCAN+rVV10", "before_relaxation": {"source": "a calculated one from the Open Quantum Materials Database", "space_group": "P3m1", "cell": {"a": 6.192, "c": 11.213}, "sites": [["Cs", "1a", 0, 0, 0], ["Cs", "1a", 0, 0, 0.3406], ["Cs", "1b", "1/3", "2/3", 0.5099], ["Rb", "1c", "2/3", "1/3", 0.1656], ["Rb", "1c", "2/3", "1/3", 0.682], ["K", "1b", "1/3", "2/3", 0.8511], ["As", "1a", 0, 0, 0.6758], ["As", "1b", "1/3", "2/3", 0.164]]}}, "values": {"formation_energy_eV_per_atom": -0.44, "energy_above_hull_meV_per_atom": 21, "cohesive_energy_eV_per_atom": 1.82, "band_gap_eV": 0.2, "gap_is_direct": false, "least_direct_gap_eV": 0.45, "density_g_per_cm3": 3.62, "volume_Å3_per_atom": 43.49, "magnetic_order": "none", "dimensions_of_bonding": 3, "is_polar": true, "nearest_neighbours_Å": {"K–As": 3.49, "Rb–As": 3.49, "Cs–As": 3.59, "Cs–Cs": 3.69, "Cs–K": 3.71}, "neighbours": {"Cs1": "4 As (1 at 3.59 and 3 at 3.91 Å), 1 Cs at 3.69 Å, 3 Rb at 3.89 Å and 3 K at 3.89 Å [CsAs₄ tetrahedron, angles 101 to 117°]", "Cs2": "4 Cs (1 at 3.69 and 3 at 3.96 Å), 4 As (1 at 3.72 and 3 at 3.98 Å) and 3 Rb at 4.01 Å [CsAs₄ tetrahedron, angles 99 to 119°]", "Cs3": "1 K at 3.71 Å, 4 As (1 at 3.80 and 3 at 3.95 Å), 3 Cs at 3.96 Å and 3 Rb at 3.96 Å [CsAs₄ tetrahedron, angles 100 to 118°]", "Rb1": "3 As at 3.49 Å and 6 Cs (3 at 3.89 and 3 at 4.01 Å)", "Rb2": "3 As at 3.49 Å, 3 K at 3.94 Å and 3 Cs at 3.96 Å", "K": "4 As (1 at 3.49 and 3 at 3.96 Å), 4 Cs (1 at 3.71 and 3 at 3.89 Å) and 3 Rb at 3.94 Å [KAs₄ tetrahedron, uneven bonds, angles 100 to 118°]", "As1": "3 Rb at 3.49 Å, 5 Cs (1 at 3.59, 1 at 3.72 and 3 at 3.95 Å) and 3 K at 3.96 Å", "As2": "1 K at 3.49 Å, 3 Rb at 3.49 Å and 7 Cs (1 at 3.80, 3 at 3.91 and 3 at 3.98 Å)"}, "lowest_mixture_of_other_formulas": [{"formula": "Cs2KAs", "space_group": "P6_3/mmc", "share_of_atoms": 0.5, "formation_energy_eV_per_atom": -0.478, "structure_is_from": "OQMD"}, {"formula": "CsRb2As", "space_group": "Fm-3m", "share_of_atoms": 0.5, "formation_energy_eV_per_atom": -0.444, "structure_is_from": "our own calculations"}], "energy_above_that_mixture_meV_per_atom": 21}, "notes_on_the_results": {"notes": ["With a gap as narrow as this crystal's, r²SCAN+rVV10 can put the wrong valley lowest, as it does in Ge.", "No moments survive from a start with parallel spins.", "The band gap is indirect, from M to Γ. The least direct gap lies at Γ.", "In r²SCAN+rVV10, a gap as narrow as this crystal's is often half the real one, or less."], "on_the_method": {"known_error": "On compounds with a large volume per atom in our tests, it missed measured formation enthalpies by 0.06 eV per atom and volumes by 1.7% on average. Its competing phases and elements may have used any of our builds. Put on one zero, their energies agreed within 0.13 meV per atom in nine of ten, but about one magnetic run in fifty ended in another state."}}, "run_times": {"relaxation_and_ground_state": ["The learned potential PET-MAD, first guess at the structure, which DFT may not use (8 atoms): 15 s on 4 vCPUs (AMD EPYC).", "r²SCAN+rVV10 single point, 3 runs (8 atoms): from 8 s (48 k-points, light settings) to 20 s (36 k-points, spin-polarised) on 4 vCPUs (Intel Xeon), summing to 44 s.", "r²SCAN+rVV10 relaxation, 2 runs (8 atoms): 6 s (144 k-points, 2 steps) and 19 s (75 k-points, 8 steps) on 16 vCPUs.", "r²SCAN+rVV10 single point with band energies (8 atoms, 75 k-points, bands at 68 k-points): 9 s on 16 vCPUs (AMD EPYC).", "r²SCAN+rVV10 single point with band energies, 2 runs (8 atoms, 75 k-points, bands at 21 k-points): 29 to 33 s each on 4 vCPUs (Intel Xeon).", "Together these used 17 vCPU-minutes."]}}